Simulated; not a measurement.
{"material": "Im-3m Ta(110) on C2/m NbAs₂(20-1)", "family": "joints between two conductors", "design": {"substrate": "NbAs2", "film": "Ta", "fit": 1}, "method": "One abrupt interface between two stoichiometric slabs in vacuum, at 0 K, with the film strained to the substrate. Indices are on the axes of each space group's standard setting. Each crystal was relaxed beforehand in r²SCAN+rVV10 in VASP. The learned potential PET-MAD ranked its faces and endings, and with D3 chose the arrangement, and but for magnetic metals and some other magnets set the film's thinning and inner displacements and each slab's far face, which DFT holds as they are. r²SCAN+rVV10 in our DFT code (PAW, 480 eV, dipole correction) relaxed up to 6 Å on each side of the interface, and the same atoms of each slab alone, for up to three pairs of endings. The values are those of the pair with the highest work of separation less the cost of its two cuts, which is the potential's less what the bare slabs gain in DFT.", "check_against_measurements": {"summary": "The works were compared with published values for 30 pairs. The 6 pairs of solid elements, whose values rest on estimated surface energies, were 0.27 J/m² off (root mean square), but the 24 of a metal on a carbide, nitride or boride, mostly measured as liquid drops and then raised by 28% (the median by which the solid metals' calculated surface energies exceed their liquids' measured surface tensions), were 1.3 J/m² too high on average, and their differences hardly beat predicting none (1.15 against 1.26 J/m²). The work functions of 41 faces, nearly all of elements, were 0.31 eV off, and 0.11 eV too low on average. Works between other compounds, and the distance, are unchecked. About a fifth of the library was added after this comparison: most of its magnets, ordered alloys and semimetals, every crystal of over 24 atoms, and those with Pr, Nd or a noble gas.", "properties": {"work of separation": {"bar": "missed, with an error in a change of 1.18 J/m², against a bar of 0.45 and 1.44 for predicting no change", "least_change_taken_as_resolved": "1.45 J/m²"}, "contact potential": {"bar": "missed, with an error in a change of 0.41 eV, against a bar of 0.30 and 0.82 for predicting no change", "least_change_taken_as_resolved": "0.45 eV"}}}, "warnings": ["Nothing tests how far the two crystals would react in time, or whether this interface could be grown. Other faces, endings or oxygen contents can give very different values."], "caution": "Some of these results are doubtful; see the notes after them.", "substrate": {"formula": "NbAs2", "space_group": "C2/m", "lattice_lengths_A": [9.362, 3.405, 7.82], "face": "(20-1)", "cells_in_the_ending": 1, "outer_planes_before_relaxing": "As₂, Nb at 0.8 Å, Nb at 1.9 Å, As₂ at 2.6 Å", "on_the_relaxed_bare_face": "each element's outermost atom lies at a depth of 0.0 Å for As and 0.9 Å for Nb", "bare_work_function_eV": 5.06}, "film": {"formula": "Ta", "space_group": "Im-3m", "lattice_lengths_A": [3.294, 3.294, 3.294], "face": "(110)", "cells_in_the_ending": 1, "outer_planes_before_relaxing": "Ta, Ta at 2.3 Å", "note": "The lattice lengths are the unstrained crystal's, and the bare levels the strained film's.", "bare_work_function_eV": 4.95}, "fit": "3 cells of Ta(110) on 1 of NbAs₂(20-1), with [001] along [010], in 23.4 Å² and 33 atoms; the film is strained by +3.4% and −1.8% in the plane and −1.0% along its normal", "values": {"work_of_separation_J_per_m2": 4.67, "shortest_distance_across_A": 2.61, "contact_potential_eV": -0.11}, "standard_errors": {}, "definitions": {"work_of_separation_J_per_m2": "The energy to part the interface into two relaxed slabs, with the film still strained.", "shortest_distance_across_A": "The shortest distance between an atom of the substrate and one of the film.", "contact_potential_eV": "The film's work function less the substrate's, on the bare faces that join."}, "search": ["the learned potential PET-MAD, with D3's dispersion, relaxed 32 placings, and has a work of separation of 5.01 J/m² for this one", "NbAs₂ ends, before relaxing and in one cell of its face, in As₂, Nb at 0.8 Å, Nb at 1.9 Å, As₂ at 2.6 Å"], "other_endings": [], "bonding": "shortest distance across 2.61 Å (Ta–As, the film's atom first); contacts within 1.17 times their covalent radii and 0.7 Å of both atoms' shortest: Ta–As 30.0 per nm² at 2.61–2.95 Å, Ta–Nb 8.6 per nm² at 3.19 Å", "structure": {"cell_A": [[3.404, 0.0, 0.0], [-1.702, 6.859, 0.0], [0.0, 0.0, 36.0]], "symbols": "As As Nb Nb As As As As Nb Nb As As As As Nb Nb As As Ta Ta Ta Ta Ta Ta Ta Ta Ta Ta Ta Ta Ta Ta Ta", "substrate_atoms": 18, "positions_from_the_learned_potential_A": [[0.0, 6.19, 6.53], [0.0, 2.37, 6.72], [1.7, 4.29, 7.32], [0.0, 0.28, 8.41], [1.7, 2.24, 8.98], [0.0, 5.13, 9.23], [1.7, 6.85, 11.11], [1.7, 2.92, 11.34], [0.0, 4.88, 11.94], [1.7, 0.85, 13.04], [-0.0, 2.81, 13.64], [1.7, 5.73, 13.85], [1.7, 0.55, 15.74], [0.0, 3.46, 15.95], [1.7, 5.41, 16.54], [0.0, 1.43, 17.71], [1.7, 3.37, 18.51], [-0.0, 6.27, 18.34], [1.69, 5.59, 29.47], [-0.0, 5.59, 27.3], [1.7, 5.59, 24.96], [-0.0, 5.61, 22.61], [1.7, 5.59, 20.25], [-0.01, 3.31, 29.47], [1.7, 3.31, 27.3], [-0.0, 3.31, 24.96], [1.7, 3.31, 22.71], [-0.0, 3.28, 20.5], [1.69, 1.02, 29.47], [-0.0, 1.02, 27.3], [1.7, 1.02, 24.96], [-0.0, 1.01, 22.64], [1.7, 1.08, 20.37]], "relaxed_positions_A": [[0.0, 6.19, 6.53], [0.0, 2.37, 6.72], [1.7, 4.29, 7.32], [0.0, 0.28, 8.41], [1.7, 2.24, 8.98], [0.0, 5.13, 9.23], [1.7, 6.85, 11.11], [1.7, 2.92, 11.34], [0.0, 4.88, 11.94], [1.7, 0.85, 13.04], [0.0, 2.81, 13.64], [1.7, 5.75, 13.85], [1.7, 0.57, 15.76], [-0.0, 3.47, 15.99], [1.7, 5.45, 16.53], [-0.0, 1.43, 17.75], [1.7, 3.33, 18.57], [-0.0, 6.25, 18.38], [1.7, 5.58, 29.56], [-0.0, 5.58, 27.39], [1.7, 5.58, 25.05], [-0.0, 5.58, 22.71], [1.7, 5.57, 20.31], [-0.0, 3.29, 29.56], [1.7, 3.29, 27.39], [-0.0, 3.29, 25.05], [1.7, 3.28, 22.8], [0.0, 3.23, 20.58], [1.7, 1.0, 29.56], [-0.0, 1.01, 27.39], [1.7, 1.0, 25.05], [0.0, 0.99, 22.76], [1.7, 1.02, 20.41]], "largest_force_eV_per_A": 0.054}, "notes_on_the_results": {"warnings": ["NbAs₂ has few states at its Fermi level, which its faces, strain or doping can therefore move, and it's calculated without spin–orbit coupling."]}, "run_times": ["structure search with the learned potential PET-MAD and D3 (33 atoms): 101 s on 16 vCPUs (AMD EPYC).", "r²SCAN+rVV10 relaxation of a slab in our DFT code, 3 runs (15 to 33 atoms): 30 to 74 s each on 16 vCPUs (AMD EPYC, Intel Xeon).", "r²SCAN+rVV10 single point of a slab in our DFT code, 3 runs (15 to 33 atoms): 63 to 194 s each on 16 vCPUs (Intel Xeon)."]}